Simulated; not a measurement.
{"formula": "Ba2GeSe2S2", "space_group": "P2_1/m", "property": "relaxed structure and formation energy", "method": {"name": "r²SCAN+rVV10", "program": "dft", "known_error": "On compounds with a large volume per atom in our tests, it missed measured formation enthalpies by 0.06 eV per atom and volumes by 1.7% on average. Its competing phases and elements may have used any of our builds. Put on one zero, their energies agreed within 0.13 meV per atom in nine of ten, but about one magnetic run in fifty ended in another state."}, "notes": ["A learned potential took the relaxation's first steps, and DFT finished it. No distortion of lower symmetry was looked for, except any that an order of spins or orbitals brings, so the crystal may be unstable against one.", "The hull is built from a list of measured and predicted phases of these elements, in the same method. Most of those were relaxed by a learned potential and then loosely by DFT, which in a few left the potential's cell as it was.", "A label such as Ba1 counts that element's sites, in the structure's order.", "The formation energy is relative to bcc Ba, diamond Ge, trigonal Se and orthorhombic S₈.", "Our list of phases has no other structure of this formula, so none was compared.", "The gap in r²SCAN+rVV10 is typically 20 to 30% too narrow, by our tests."], "structure": {"cell": {"a": 6.955, "b": 6.854, "c": 8.992, "beta": 108.91}, "sites": [["Ba", "2e", 0.211, 0.25, 0.0464], ["Ba", "2e", 0.2632, 0.25, 0.5682], ["Ge", "2e", 0.7918, 0.25, 0.208], ["Se", "2e", 0.592, 0.25, 0.3745], ["Se", "2e", 0.6297, 0.25, 0.9336], ["S", "4f", 0.0013, 0.0031, 0.734]], "relaxed_in": "r²SCAN+rVV10", "before_relaxation": {"source": "a calculated one from the Open Quantum Materials Database", "space_group": "P2_1/m", "cell": {"a": 7.161, "b": 6.939, "c": 9.049, "beta": 108.34}, "sites": [["Ba", "2e", 0.218, 0.25, 0.0503], ["Ba", "2e", 0.2538, 0.25, 0.5627], ["Ge", "2e", 0.7866, 0.25, 0.2039], ["Se", "2e", 0.5945, 0.25, 0.3766], ["Se", "2e", 0.6234, 0.25, 0.9309], ["S", "4f", 0.0098, 0.0015, 0.7392]]}}, "values": {"formation_energy_eV_per_atom": -1.687, "energy_above_hull_meV_per_atom": 0, "cohesive_energy_eV_per_atom": 4.55, "band_gap_eV": 2.27, "gap_is_direct": true, "least_direct_gap_eV": 2.27, "density_g_per_cm3": 4.66, "volume_Å3_per_atom": 28.96, "magnetic_order": "none", "dimensions_of_bonding": 3, "is_polar": false, "nearest_neighbours_Å": {"Ge–S": 2.21, "Ge–Se": 2.35, "Ba–S": 3.19}, "neighbours": {"Ba1": "4 S (2 at 3.20 and 2 at 3.31 Å), 5 Se at 3.26 to 3.84 Å and 2 Ge at 3.65 and 3.82 Å", "Ba2": "4 S (2 at 3.19 and 2 at 3.25 Å) and 4 Se (1 at 3.29, 1 at 3.44 and 2 at 3.56 Å)", "Ge": "2 S at 2.21 Å and 2 Se at 2.35 and 2.36 Å [GeS₂Se₂ tetrahedron, angles 104 to 119°]", "Se1": "1 Ge at 2.35 Å and 4 Ba (1 at 3.26, 1 at 3.29 and 2 at 3.56 Å)", "Se2": "1 Ge at 2.36 Å and 5 Ba at 3.38 to 3.84 Å", "S": "1 Ge at 2.21 Å and 4 Ba at 3.19 to 3.31 Å"}, "lowest_mixture_of_other_formulas": [{"formula": "Ba2GeS4", "space_group": "P2_1/m", "share_of_atoms": 0.5, "formation_energy_eV_per_atom": -1.738, "structure_is_by_analogy": true}, {"formula": "Ba2GeSe4", "space_group": "P2_1/m", "share_of_atoms": 0.5, "formation_energy_eV_per_atom": -1.604, "structure_is_from": "the Materials Project"}], "energy_above_that_mixture_meV_per_atom": -16}, "notes_on_the_results": {"notes": ["Through its 5 Se and 4 S, Ba1 shares faces with 4 Ba and 1 Ge, edges with 4 Ba and 3 Ge, and corners with 9 Ba. Through its 4 Se and 4 S, Ba2 shares faces with 2 Ba, edges with 6 Ba and 3 Ge, and corners with 7 Ba and 2 Ge. Through its 2 Se and 2 S, Ge shares a face with 1 Ba, edges with 6 Ba, and corners with 2 Ba.", "The Ba₂GeS₄ in the mixture lies 16 meV per atom below a measured form, which is in space group Pnma (COD 1538526).", "The relaxed crystal is itself among the listed phases, one from OQMD.", "No moments survive from a start with parallel spins.", "The band gap is direct, at Γ."]}, "run_times": {"relaxation_and_ground_state": ["The learned potential PET-MAD, first guess at the structure, which DFT may not use (14 atoms): 14 s on 4 vCPUs (AMD EPYC).", "r²SCAN+rVV10 single point (14 atoms, 24 k-points, spin-polarised): 35 s on 4 vCPUs (AMD EPYC).", "r²SCAN+rVV10 single point (14 atoms, 96 k-points): 12 s on 16 vCPUs (AMD EPYC).", "r²SCAN+rVV10 relaxation (14 atoms, 24 k-points, 7 steps): 12 s on 16 vCPUs (AMD EPYC).", "r²SCAN+rVV10 single point with band energies (14 atoms, 24 k-points, bands at 75 k-points): 14 s on 16 vCPUs (AMD EPYC).", "r²SCAN+rVV10 single point with band energies (14 atoms, 24 k-points, bands at 5 k-points): 17 s on 4 vCPUs (AMD EPYC).", "Together these used 15 vCPU-minutes."]}}